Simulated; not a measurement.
{"formula": "Sr4PdTi3O12", "space_group": "P-1", "property": "band gap", "method": {"name": "HSE06, without phonons or spin–orbit coupling, but for the values that name the coupling", "program": "dft", "known_error": "We have no test on such crystals, and in our tests on nine compounds of Pd, Pt or Ir without moments, none an oxide, fluoride or chloride, HSE06 missed the measured gap by 0.3 eV on average, either way."}, "notes": ["Whether the gap is direct is left open, since the calculated cell is nearly 4 copies of a smaller one, whose bands it folds together."], "structure": {"cell": {"a": 5.515, "b": 5.515, "c": 7.85, "alpha": 90, "beta": 90.06, "gamma": 90}, "sites": [["Sr", "2i", 0.0004, 0.4999, 0.7481], ["Sr", "2i", 0.4995, 0.9997, 0.2519], ["Pd", "1a", 0, 0, 0], ["Ti", "1b", 0, 0, 0.5], ["Ti", "1e", 0.5, 0.5, 0], ["Ti", "1h", 0.5, 0.5, 0.5], ["O", "2i", -0.0001, 0.9955, 0.2528], ["O", "2i", 0.2205, 0.2853, 0.002], ["O", "2i", 0.2339, 0.7337, 0.5018], ["O", "2i", 0.2663, 0.2339, 0.4982], ["O", "2i", 0.2853, 0.7795, 0.9979], ["O", "2i", 0.5, 0.4963, 0.7497]], "relaxed_in": "r²SCAN", "starting_structure": "a guess, made by putting other elements into another crystal's structure, and relaxing or resizing it with learned potentials"}, "values": {"band_gap_eV": 2.25, "gap_type": null, "least_direct_gap_eV": null, "band_gap_with_spin_orbit_eV": 2.25}, "ground_state": {"method": "r²SCAN", "program": "dft", "energy_above_hull_meV_per_atom": 0, "band_gap_eV": 1.16, "magnetic_order": "none"}, "notes_on_the_results": {"notes": ["Spin–orbit coupling doesn't change the gap in r²SCAN on this structure, and so is taken not to change HSE06's.", "The remaining notes are on the crystal's structure and ground state.", "The crystal's structure is within 0.1 Å of space group P4/m."]}, "run_times": {"this_property": ["HSE06 single point with band energies (20 atoms, 64 k-points, bands at 2 k-points): 55 s on 16 vCPUs (AMD EPYC).", "r²SCAN+SOC single point with band energies (20 atoms, 36 k-points, with a search for the band edges over many further k-points): 19 s on 16 vCPUs (AMD EPYC).", "Together these used 20 vCPU-minutes.", "Of these, the runs added for a study of the band edges with spin–orbit coupling (methods run: r²SCAN+SOC) used 5.1 vCPU-minutes.", "A calculation may also rest on runs that weren't added for it."]}}